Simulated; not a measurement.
{"step": "IrCl(CO)3* + AlH3* → Ir(CO)3* + AlH3Cl*", "face": "Ir(111)", "about": "Part of a network of reactions for the thermal atomic layer deposition of Ir on itself. The slab was cut from the crystal at rev-vdW-DF2's lattice (a = 3.859 Å), and is 11.1 Å thick, with its lowest 67% of atoms held. In rev-vdW-DF2's tests of this slab with Cl, CO and an adatom, a finer k-mesh than the energies' moved an energy of adsorption by up to 0.02 eV (1.0%), a wider cell (where the site was the same) by 0.05 eV (2.3%), and more held layers by 0.06 eV (2.9%), where the percentages are of those energies' mean size.", "method": "Plane-wave PAW DFT in our DFT code. rev-vdW-DF2 made the structures and vibrations, from starts that learned potentials proposed, and r²SCAN+rVV10, optB88-vdW and RPBE are single points on those structures. optB88-vdW is close kin to rev-vdW-DF2, so their agreement shows little, and RPBE has no dispersion, so it binds large fragments too weakly. A star marks what is adsorbed. Each fragment is alone in its cell on a clean face, where a film that grows is crowded and rough. Energies are electronic, with no zero-point energy unless they say so. The slab is Ir96, with its lowest 64 atoms held, in a cell of 1.03 nm² by 30 Å, with a dipole correction. Its k-mesh is 2×2 shifted for structures and 3×3 shifted for energies, which are extrapolated from a Gaussian smearing of 0.2 eV. Each energy had a search for lower electronic states. rev-vdW-DF2's also tested for a magnet, and the other methods have spin only where it found one. Wavenumbers are with the slab held still, so by the reduced mass the stretch of a bond to one of its atoms is too low, by up to about half where that atom is much the lighter. Reactants and products are each at their lowest found, and apart, from runs that aren't among those timed here. For a metal complex that any cycle doses, a whole silane, H2, O2, O3 and N2O, that is only among the forms in which it lands from the gas. Atoms count as bonded within 1.22 times the sum of their covalent radii plus 0.1 Å, and hollows of different stacking aren't told apart.", "search": "The learned potential PET-MAD began 18 scans and 40 guesses with the bonds half made, and refined the lowest, which it also tried at 24 other places. Another learned potential climbed from 32 copies of the lowest tops. DFT tried 2 of the lowest paths, and a lower one may exist. Moves between sites and conformers are taken to be faster than the step. One calculator jumped between all these structures, which is the likely cause of any warning on its trajectory's energy.", "known_errors": ["Against 15 barriers of small molecules on Ru, Rh, Ir and NiAl, derived from measurements (three are those of functionals that match molecular beams, one of them RPBE), the mean absolute error was 0.41 eV (46% of the mean size) in rev-vdW-DF2, 0.50 (55%) in r²SCAN+rVV10, 0.35 (39%) in optB88-vdW and 0.16 (18%) in RPBE. On average rev-vdW-DF2 put the 7 from the gas 0.56 eV (77%) too low, the 5 splittings on the surface 0.29 eV (31%) too low and the 3 recombinations 0.28 eV (22%) too high. In rev-vdW-DF2, 29 differences between them of over 0.2 eV (0.87 on average) were 58% off, and 86% had the right sign. So rev-vdW-DF2 missed our pass mark (0.2 eV and 25%, with differences under 50% off and 85% right in sign). RPBE met it. Trends between faces are barely tested. No measured case had a halogen, a precursor or a large ligand, or was on Mo or a silicide.", "In all 26 whole reactions that were checked against tabulated enthalpies (of metal halides, carbonyls and RuO₄), all four methods put the way from the gaseous precursor to the film too far uphill, by a mean 1.6 to 1.9 eV a molecule (47% to 57% of the mean size). Their spread doesn't show this error, and how it's shared among the steps is unknown.", "A random 162 steps were searched again on PET-MAD alone, about three times as hard and from another seed. In rev-vdW-DF2 its top was over 0.1 eV lower (about 14% of a typical barrier) in 24, and that much higher in 11. Only 10 of the lower ones were converged saddles that lead to the products, and those were at most 0.5 eV lower.", "As a test of the program alone, VASP made r²SCAN+rVV10 single points on the same structures for 1099 steps of smaller fragments without spin. Its barriers differed from our DFT code's by a mean 0.004 eV (0.6% of their mean size), and by at most 0.03."], "outcome": "On the lowest proposed path DFT found no saddle, and its start relaxed straight to the products. The top is no stationary point: DFT relaxed it with its reacting coordinates held where PET-MAD's path was highest, and with springs on any other bond within the adsorbate that was about to part.", "top_above_the_reactants_eV": {"rev-vdW-DF2": 0.65, "r²SCAN+rVV10": 0.78, "optB88-vdW": 0.68, "RPBE": 0.7, "range": "0.13 eV, 19% of their mean size (0.13 eV without RPBE)"}, "reaction_energy_eV": {"rev-vdW-DF2": -1.19, "r²SCAN+rVV10": -1.24, "optB88-vdW": -1.19, "RPBE": -1.72, "range": "0.53 eV, 40% of their mean size (0.05 eV without RPBE)", "signs": "agree"}, "rates": {"about": "By transition-state theory, at kT/h over the highest in free energy of the top and the two sides, with no tunnelling, diffusion or count of equivalent paths. Where two fragments meet, a constant is per site, and is to be multiplied by both coverages. The adsorbate's atoms vibrate harmonically on a rigid slab, with imaginary modes and those under 50 cm⁻¹ raised to that, which understates the entropy of what is loosely bound.", "°C": [200, 300, 400], "forward": {"rev-vdW-DF2_zero_point_change_to_the_top_eV": -0.01, "rev-vdW-DF2_prefactor_over_the_top_at_300_°C_per_s": "5.6e+12", "log10_rate_constant_per_s": {"rev-vdW-DF2": [5.9, 7.1, 7.9], "r²SCAN+rVV10": [4.6, 6.0, 7.0], "optB88-vdW": [5.7, 6.9, 7.7], "RPBE": [5.4, 6.7, 7.6], "range": [1.3, 1.1, 0.9], "range_without_RPBE": [1.3, 1.1, 0.9]}}, "backward": {"rev-vdW-DF2_zero_point_change_to_the_top_eV": -0.03, "rev-vdW-DF2_prefactor_over_the_top_at_300_°C_per_s": "7.5e+11", "log10_rate_constant_per_s": {"rev-vdW-DF2": [-7.3, -4.0, -1.7], "r²SCAN+rVV10": [-9.3, -5.6, -3.0], "optB88-vdW": [-7.6, -4.2, -1.8], "RPBE": [-13.5, -9.1, -6.0], "range": [6.2, 5.1, 4.3], "range_without_RPBE": [2.0, 1.6, 1.3]}}}, "in_rev-vdW-DF2": {"apart": {"IrCl(CO)3*": "Ir to 3 Ir; C to 1 Ir (×2); Cl to 1 Ir", "AlH3*": "Al to 3 Ir; H to 1 Ir (×2)", "AlH3Cl*": "Al to 3 Ir; H to 1 Ir (×3)", "Ir(CO)3*": "Ir to 3 Ir; C to 1 Ir"}, "along_the_path": {"top": {"eV_against_the_top_on_the_structures_mesh": 0.0, "parting_Ir1–Cl8_Å": 2.89, "forming_Cl8–Al9_Å": 2.99, "bonded": "Ir to 3 Ir; C to 1 Ir; Cl to 1 Ir; Al to 3 Ir; H to 1 Ir (×3)"}, "after": {"eV_against_the_top_on_the_structures_mesh": -1.73, "parting_Ir1–Cl8_Å": 5.22, "forming_Cl8–Al9_Å": 2.09, "bonded": "Ir to 3 Ir; C to 1 Ir; Al to 3 Ir; H to 1 Ir (×3)"}}, "at_the_top": {"bonds_to_the_slab_Å": {"Ir1–Ir(s)": [2.67, 2.68, 2.87], "C6–Ir(s)": [1.98], "Cl8–Ir(s)": [2.42], "Al9–Ir(s)": [2.43, 2.43, 2.56], "H10–Ir(s)": [1.7], "H11–Ir(s)": [1.67], "H12–Ir(s)": [1.67]}, "own_bonds_Å": {"Ir1–C2": 1.9, "C2–O3": 1.15, "Ir1–C4": 1.89, "C4–O5": 1.15, "Ir1–C6": 2.06, "C6–O7": 1.19, "Al9–H10": 1.84, "Al9–H11": 1.89, "Al9–H12": 1.89}, "bader_charge_e": 0.57, "bader_charges_e": {"Ir1": 0.53, "C2": 0.98, "O3": -1.09, "C4": 0.98, "O5": -1.09, "C6": 0.83, "O7": -1.1, "Cl8": -0.46, "Al9": 1.88}, "work_function_eV": {"clean": 5.75, "with_it": 5.4}, "d_band_centre_of_the_bonded_atoms_when_clean_eV": -2.13, "largest_move_of_a_slab_atom_Å": 0.21, "wavenumbers_cm-1": "63i 39 47 52 67 69 73 90 104 132 158 222 238 257 290 396 404 409 418 431 436 446 454 467 482 503 569 720 750 886 1597 1734 1750 1771 1990 2032", "structure_Å": "Ir1 0.00 0.00 2.28; C2 0.68 1.28 3.50; O3 1.07 2.07 4.24; C4 -0.85 -1.17 3.50; O5 -1.42 -1.85 4.24; C6 1.73 -1.11 2.18; O7 2.36 -1.58 3.06; Cl8 -2.47 1.49 2.49; Al9 -4.95 -0.08 1.91; H10 -6.50 -1.07 1.79; H11 -5.33 1.76 1.71; H12 -3.53 -1.31 1.72; Ir(s) -1.01 -1.00 0.02; Ir(s) 1.71 -0.99 0.20; Ir(s) 0.36 1.43 0.04; Ir(s) -2.40 1.42 0.07; Ir(s) -6.50 -1.00 0.09; Ir(s) -3.67 -1.05 0.07; Ir(s) -5.16 1.50 0.07"}}, "doubts": ["Some of these results are doubtful; see the notes after them."], "notes_on_the_results": {"doubts": ["AlH3Cl* is 1.03 eV higher in rev-vdW-DF2 in the lowest pose found with no bond past the usual limit."]}, "run_times": ["a search for a fragment's poses with the learned potential PET-MAD (104 atoms): 757 s on 16 vCPUs (AMD EPYC).", "a search for a step's saddles with the learned potential PET-MAD (108 atoms): 829 s on 16 vCPUs (AMD EPYC).", "rev-vdW-DF2 search for a saddle and its ends in our DFT code, with the learned potential PET-MAD choosing the steps, 2 runs (108 atoms): 345 to 966 s each on 16 vCPUs (AMD EPYC).", "rev-vdW-DF2 relaxation of a slab in our DFT code (96 atoms): 58 s on 16 vCPUs (AMD EPYC).", "rev-vdW-DF2 single point on a slab in our DFT code, with a search for lower electronic states, 3 runs (96 to 108 atoms): 37 to 1,553 s each on 16 vCPUs (AMD EPYC).", "r²SCAN+rVV10 single point on a slab in our DFT code, with a search for lower electronic states, 2 runs (96 to 108 atoms): 276 to 621 s each on 16 vCPUs (AMD EPYC, Intel Xeon).", "optB88-vdW single point on a slab in our DFT code, with a search for lower electronic states, 2 runs (96 to 108 atoms): 70 to 187 s each on 16 vCPUs (AMD EPYC, Intel Xeon).", "RPBE single point on a slab in our DFT code, with a search for lower electronic states, 2 runs (96 to 108 atoms): 52 to 90 s each on 16 vCPUs (AMD EPYC).", "searches for saddles and their ends with a learned potential, and not DFT (108 atoms): 31 s on one shared H100.", "rev-vdW-DF2 force constants of an adsorbate by finite differences in our DFT code, 2 runs (108 atoms): 980 to 3,371 s each on 16 vCPUs (AMD EPYC, Intel Xeon)."]}